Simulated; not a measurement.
{"formula": "BaLaSn3", "space_group": "Cmcm", "property": "plasma frequency and Fermi velocity", "method": {"name": "r²SCAN", "program": "The DFT code and BoltzTraP2 26.3.1", "known_error": "In our tests on 28 metals, its plasma frequencies missed the measured ones by 13% in the median and were mostly too high, most of all in the magnets Fe and FeSn, at 1.7 and 2.6 times the measured."}, "notes": ["BoltzTraP2 interpolated the bands from 688 irreducible k-points. The sums over the Fermi surface are at 300 K, without spin–orbit coupling. The plasma frequency is Drude's, unscreened. All electrons are taken to have one mean free path λ, which isn't calculated. Correlations that make electrons heavier are left out."], "structure": {"cell": {"a": 4.985, "b": 30.456, "c": 4.584}, "sites": [["Ba", "4c", 0, 0.0757, 0.25], ["La", "4c", 0, 0.7983, 0.25], ["Sn", "4c", 0, 0.3719, 0.25], ["Sn", "4c", 0, 0.4727, 0.25], ["Sn", "4c", 0, 0.6905, 0.25]], "relaxed_in": "r²SCAN", "starting_structure": "a calculated one from the Alexandria database"}, "values": {"plasma_frequency_eV": 2.25, "rms_fermi_velocity_1e5_m_per_s": 3.77, "resistivity_times_mean_free_path_1e-16_ohm_m2": 40.5, "lowest_plasma_frequency_eV": 1.48, "highest_plasma_frequency_eV": 3.03, "resistivity_times_mean_free_path_along_best_axis_1e-16_ohm_m2": 22.9, "resistivity_times_mean_free_path_along_worst_axis_1e-16_ohm_m2": 89.2}, "ground_state": {"method": "r²SCAN", "program": "dft", "energy_above_hull_meV_per_atom": 57, "magnetic_order": "none"}, "notes_on_the_results": {"notes": ["The plasma frequency is 3.03 eV along c, 1.96 along a and 1.48 along b, with a root mean square of 2.25. On their own k-mesh, these sums have 0.47 states per eV and atom at the Fermi level.", "The resistivity times λ is 22.9 × 10⁻¹⁶ Ω m² along c, 52.3 along a and 89.2 along b, with a harmonic mean of 40.5."]}, "run_times": {"this_property": ["r²SCAN single point with band energies, 7 runs (10 atoms, 140 k-points): from 12 s (bands at 51 k-points) to 57 s (bands at 688 k-points) on 16 vCPUs (AMD EPYC), summing to 3.4 min.", "BoltzTraP2, band interpolation and Boltzmann transport, 4 runs (10 atoms, 6 bands): from 2 s (51 irreducible k-points) to 5 s (688 irreducible k-points) on 4 vCPUs (Intel Xeon), summing to 11 s.", "Together these used 55 vCPU-minutes."]}}